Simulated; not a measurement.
{"formula": "NiRhIr2", "space_group": "I-4m2", "property": "electric field gradients and quadrupole couplings", "method": {"name": "r²SCAN", "program": "our DFT code", "known_error": "These runs use our DFT code's usual PAW data, as the ground state did."}, "notes": ["The gradients are for atoms at rest. Vzz is the tensor's principal value of largest size. A coupling is the size of eQVzz/h, for the isotope's tabulated quadrupole moment Q (Stone, IAEA, INDC(NDS)-0833, 2021). A site's number counts its element's sites in the structure's order.", "Spin–orbit coupling is left out, which can move the gradients at and beside Ir. In our tests it moved some heavy elements' by next to nothing, and Bi's in Bi₂Se₃ by over half.", "The gradients are those of the magnetic state, whose order, uneven filling of the orbitals or slight distortion can give a site a gradient or an asymmetry that the structure's symmetry forbids. Where it makes a site's atoms differ, the largest is given. An NQR line leaves out the hyperfine field of that order, which would split it.", "The remaining notes are on the crystal's structure and ground state.", "r²SCAN can give a metal moments that are too large, or that the real one lacks, and can choose the wrong order."], "caution": "Some of these results are doubtful; see the notes after them.", "structure": {"cell": {"a": 3.753, "c": 7.534}, "sites": [["Ni", "2a", 0, 0, 0], ["Rh", "2c", 0, 0.5, 0.25], ["Ir", "2b", 0, 0, 0.5], ["Ir", "2d", 0, 0.5, 0.75]], "relaxed_in": "r²SCAN", "starting_structure": "a calculated one from the Alexandria database"}, "values": {"sites": {"Ni": {"Vzz_1e21_V_per_m2": -1.69, "asymmetry": 0.0, "isotope": "61Ni", "quadrupole_coupling_size_MHz": 6.64, "highest_NQR_line_MHz": 3.32}, "Rh": {"Vzz_1e21_V_per_m2": 0.96, "asymmetry": 0.0}, "Ir1": {"Vzz_1e21_V_per_m2": -4.88, "asymmetry": 0.0, "Vzz_axis": "along c", "isotope": "191Ir", "quadrupole_coupling_size_MHz": 96.2, "highest_NQR_line_MHz": 48.1}, "Ir2": {"Vzz_1e21_V_per_m2": 0.77, "asymmetry": 0.0, "Vzz_axis": "along c", "isotope": "191Ir", "quadrupole_coupling_size_MHz": 15.3, "highest_NQR_line_MHz": 7.65}}}, "ground_state": {"method": "r²SCAN", "program": "our DFT code", "energy_above_hull_meV_per_atom": 17, "magnetic_order": "ferromagnetic", "kind_of_order_is_decided_in_this_method": false}, "notes_on_the_results": {"notes": ["By Löwdin's projections in our DFT code, Ir1's d orbitals hold 7.87 electrons, and dxy + dx²−y² − (dxz + dyz)/2 − dz² is +0.08, with z along the axis of Vzz; Ir2's d orbitals hold 7.90 electrons, and dxy + dx²−y² − (dxz + dyz)/2 − dz² is +0.02, with z along the axis of Vzz. These counts move charge from anions to cations, so they compare only between sites with like neighbours, and to about 0.03 electron. A positive imbalance makes Vzz more positive, but uneven p orbitals, which aren't counted, often outweigh it.", "The gradient at Ir1 and Ir2 is less sure than the known error says.", "The gradient at Ni is less sure than the known error says. In our repeats of gradients over 0.3 × 10²¹ V/m² that passed our other checks, our DFT code's and VASP's sizes differed by over a quarter at 17 of 48 sites of Ni, against 4% of the sites of most other elements.", "At Ni and Rh, a coarser mesh of k-points may change the gradient by up to a quarter, or by 0.04 × 10²¹ V/m² where it is small.", "The remaining notes are on the crystal's structure and ground state.", "The magnetic order is undecided, since the lowest states are too close to rank with confidence."]}, "run_times": {"this_property": ["Our DFT code, r²SCAN single point with electric field gradients (4 atoms, 21,296 k-points, spin-polarised): 1.8 min on 16 vCPUs (Intel Xeon).", "Our DFT code, r²SCAN single point with electric field gradients on a coarser k-mesh as a check (4 atoms, 7,776 k-points, spin-polarised): 1.9 min on 4 vCPUs (Intel Xeon).", "Our DFT code, r²SCAN single point (4 atoms, 4,800 k-points, spin-polarised): 2.8 min on 4 vCPUs (AMD EPYC).", "Together these used 47 vCPU-minutes."]}}